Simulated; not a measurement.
{"formula": "NaMgCl3", "space_group": "R-3", "property": "large polarons", "method": {"name": "r²SCAN, by Fröhlich's model and Feynman's solution of it, from the band masses, the Born charges and the vibrations at Γ", "program": "dft", "known_error": "In our tests on six simple semiconductors and halides, the electrons' coupling lay within 20% of the value that follows from measurements in five (listed by Devreese, arXiv:cond-mat/0004497) and was half of it in CuCl (whose measured phonon we took from memory), and holes, edges of d or f bands and compounds of Pb, Bi or Po weren't tested."}, "notes": ["Masses are in electron masses, at the polar phonons' energy from each band edge, and α is the Fröhlich coupling. The model leaves out short-range forces, which can trap a carrier whatever its α.", "Here k is in the reciprocal vectors of the cell that is given.", "The remaining notes are on the crystal's structure and ground state.", "The gap of a halide in r²SCAN is typically 25 to 35% too narrow, by our tests."], "caution": "The crystal's structure or ground state is in some doubt; see the notes after the results.", "values": {"electron_frohlich_coupling": 2.66, "electron_polaron_binding_meV": 101, "electron_polaron_mass_m_e": 0.67, "hole_frohlich_coupling": null, "hole_polaron_binding_meV": null, "hole_polaron_mass_m_e": null, "mean_longitudinal_polar_phonon_meV": 37}, "structure": {"cell": {"a": 6.514, "c": 18.583}, "sites": [["Na", "6c", 0, 0, 0.147], ["Mg", "6c", 0, 0, 0.3393], ["Cl", "18f", 0.0096, 0.3715, 0.9233]], "relaxed_in": "r²SCAN", "starting_structure": "a calculated one from the Materials Cloud three-dimensional crystals database, as copied in the data set Massive Atomic Diversity"}, "ground_state": {"method": "r²SCAN", "program": "dft", "energy_above_hull_meV_per_atom": 6, "magnetic_order": "none"}, "notes_on_the_results": {"notes": ["ε∞ is 2.58 and ε₀ is 5.93, and 1/ε∞ − 1/ε₀, as a mean over directions, is 0.218. The longitudinal polar modes that screen most lie between 19 and 45 meV.", "Electrons, at Γ: the conductivity mass is 0.39, and α uses ⟨√m⟩² = 0.39. Summed over the polar modes, α is 2.66, and with a mean phonon of 37 meV the length √(ħ/2mω) is 16.3 Å. The polaron is bound by 101 meV, and its mass is 0.67.", "Holes, at a point near k = (0.14, −0.08, 0.24): the conductivity mass is 6.4, and α uses ⟨√m⟩² = 9.0, over 2 bands. Summed over the polar modes, α is 12.70, and with a mean phonon of 37 meV the length √(ħ/2mω) is 3.4 Å. The polaron is bound by 738 meV, and its mass is 3800. With the band's anisotropy, the coupling is taken to add to the polaron's mass as α = 14.05 would in a round band. The bands' mixing, which is left out, would make the polaron heavier. By direction and band, the masses run from about 3.0 to 19 or more, so one mass stands for them only roughly. The polaron's binding and mass are unsure, since so strongly coupled a carrier may well trap itself and hop, which a large polaron's model doesn't describe. None of these numbers for the holes counts as a value, since in r²SCAN another valley at a point near k = (0.45, −0.04, 0.15), or a flat stretch of the band, lies within 0.05 eV of their edge, and the model leaves that out.", "The remaining notes are on the crystal's structure and ground state.", "Only estimates put some other structures of this formula higher, so one may still be lower. They rest partly on a stored DFT result in the DFT code's r²SCAN+rVV10, shifted by a fit to the scale of the DFT code's r²SCAN, and partly on structures that a learned potential relaxed, and DFT didn't."]}, "run_times": {"this_property": ["r²SCAN DFPT Γ-point phonons, permittivity and Born charges with their ground state (10 atoms, 50 k-points, further k-points of its own for the field's response): 14 s on 16 vCPUs (AMD EPYC).", "r²SCAN single point with band energies, 5 runs (10 atoms, 50 k-points): from 7 s (bands at 1 k-point) to 18 s (bands at 77 k-points) on 4 vCPUs (Intel Xeon), summing to 57 s.", "r²SCAN single point with band energies (10 atoms, 50 k-points, bands at 393 k-points): 10 s on 16 vCPUs (AMD EPYC).", "Together these used 10 vCPU-minutes."]}}